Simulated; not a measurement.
{"formula": "DyFeO3", "space_group": "Pnma", "property": "the electronic and static permittivities, Born charges and optical vibrations at Γ", "method": {"name": "the dielectric response, starting from the crystal as relaxed in r²SCAN+D3", "program": "our DFT code", "run_in": "r²SCAN+D3, with HSE06's ε∞", "as_run": ["Our DFT code calculated the vibrations at Γ and the Born charges in r²SCAN+D3, from the forces and the Berry phases with atoms moved, for the relaxed crystal, in its magnetic order. Perturbation theory here doesn't take that functional with spin, so the electronic permittivity is HSE06's, on the same structure. In our tests HSE06's electronic permittivity was 5% below the measured one in MnO, and 7 to 25% below PBEsol+U's in four oxides."], "by_quantity": ["birefringence: HSE06, on the structure from r²SCAN+D3, of the electrons alone, at long wavelengths; in size", "electronic permittivity: HSE06, on the structure from r²SCAN+D3", "refractive index: HSE06, on the structure from r²SCAN+D3, of the electrons alone, at long wavelengths"], "in_general": "Perturbation theory gives the electronic permittivity and, except in most magnets, the Born charges. Where it can't take the ground state's functional, another stands in. Harmonic vibrations give the ions' part. Against measurements, r²SCAN's electronic permittivity was typically 5% off (HSE06's 2%), at worst 31% high or 66% low, and the top frequency 3%. Across 120 crystals, r²SCAN's static permittivity was typically 4% off below 20, and 21% above. Our DFT code gives the electrons' response and force constants. A repeat uses VASP. Our own scripts take slopes where runs give only forces or Berry phases, impose symmetry and sum rules, find the modes, and apply Gonze and Lee's formulas.", "caveats": ["Our PAW files hold the 4f electrons of Dy in the core, as those of a trivalent ion, so its 4f moments and levels are left out unless a method treats that shell by name."]}, "notes": ["Our DFT code calculated the vibrations at Γ and the Born charges in r²SCAN+D3, from the forces and the Berry phases with atoms moved, for the relaxed crystal, in its magnetic order. Perturbation theory here doesn't take that functional with spin, so the electronic permittivity is HSE06's, on the same structure. In our tests HSE06's electronic permittivity was 5% below the measured one in MnO, and 7 to 25% below PBEsol+U's in four oxides."], "structure": {"cell": {"a": 5.588, "b": 7.563, "c": 5.241}, "sites": [["Dy", "4c", 0.0713, 0.25, 0.4801], ["Fe", "4a", 0, 0, 0], ["O", "4c", 0.4615, 0.25, 0.6117], ["O", "8d", 0.1951, 0.5571, 0.6921]], "relaxed_in": "r²SCAN+D3", "starting_structure": "a measured one from the Crystallography Open Database"}, "values": {"electronic_permittivity": "4.99 (in HSE06, on the structure from r²SCAN+D3)", "static_permittivity": 27.2, "refractive_index": "2.234 (in HSE06, on the structure from r²SCAN+D3)", "birefringence": "0.051 (in HSE06, on the structure from r²SCAN+D3)", "lowest_optical_vibration_at_Γ_in_cm⁻¹": "80 (in r²SCAN+D3)", "highest_vibration_at_Γ_without_the_longitudinal_shift_in_cm⁻¹": "637 (in r²SCAN+D3)", "highest_vibration_at_Γ_with_the_longitudinal_shift_in_cm⁻¹": 689}, "notes_on_the_results": {"notes": ["Electronic permittivity ε∞, with the ions held: 5.11 along a, 4.88 along b and 4.98 along c, with a mean of 4.99. Well below the gap and above the vibrations, the mean gives a refractive index of 2.234, and the birefringence is 0.051.", "Born charges in e, as means over directions: Dy +3.87, Fe +4.32, O1 −2.74 (principal values −3.42, −2.82 and −1.99), O2 −2.72 (principal values −3.56, −2.41 and −2.20).", "Static permittivity, with the ions free and the cell held: 26.5 along a, 27.4 along b and 27.7 along c, with a mean of 27.2. Of the 22.2 that the ions add to the mean, 3.84 comes from the vibration at 240 cm⁻¹ (kinetic energy 63% Fe and 35% O), 3.42 from that at 237 cm⁻¹ (59% O and 36% Fe) and 3.09 from that at 310 cm⁻¹ (55% Fe and 44% O). The lowest vibration that adds 0.1 or more is at 110 cm⁻¹ (78% Dy and 19% Fe), and adds 0.10. The polar vibrations' mean frequency, weighted by what each adds and taken over inverse squares, is 233 cm⁻¹.", "Optical vibrations at Γ, without the longitudinal shift, run from 80 to 637 cm⁻¹, and number 57. The lowest one's kinetic energy is 81% Dy and 11% O, and the highest one's 100% O. With the field that a long polar wave brings, the highest frequency in any direction is 689 cm⁻¹, and that vibration's kinetic energy is 81% O and 15% Fe.", "For comparison, the crystal was relaxed again and calculated wholly in PBEsol, with a U of 3.5 eV on Fe, without dispersion forces. Its volume there is 0.5% larger. That gives a mean electronic permittivity of 6.42 and a static one of 26.6, with the lowest vibration at 75 cm⁻¹."]}, "run_times": {"this_calculation": ["Our DFT code, r²SCAN+D3 finite-difference Γ-point phonons with their ground state (20 atoms, 72 k-points, spin-polarised): 10 min on 16 vCPUs (AMD EPYC).", "Our DFT code, r²SCAN+D3 single point with Berry-phase polarisation, 18 runs (20 atoms, 144 k-points, spin-polarised): 67 s to 3.6 min each on 16 vCPUs, summing to 31 min.", "Our DFT code, HSE06 single point (20 atoms, 24 k-points, spin-polarised): 83 s on 16 vCPUs (AMD EPYC).", "Our DFT code, HSE06 DFPT permittivity and Born charges with their ground state (20 atoms, 24 k-points, spin-polarised): 7.5 min on 32 vCPUs (AMD EPYC).", "Our DFT code, PBEsol+U single point (20 atoms, 54 k-points, spin-polarised): 42 s on 4 vCPUs (Intel Xeon).", "Our DFT code, PBEsol+U single point (20 atoms, 180 k-points, spin-polarised): 31 s on 16 vCPUs (Intel Xeon).", "Our DFT code, PBEsol+U relaxation (20 atoms, 54 k-points, spin-polarised, 6 steps): 48 s on 16 vCPUs (Intel Xeon).", "Our DFT code, PBEsol+U single point with band energies, 2 runs (20 atoms, 180 k-points, spin-polarised): 14 s (bands at 5 k-points) and 27 s (bands at 102 k-points) on 16 vCPUs (AMD EPYC).", "Our DFT code, PBEsol+U DFPT Γ-point phonons, permittivity and Born charges with their ground state (20 atoms, 72 k-points, 288-point k-mesh for the field's response in a reduced basis, spin-polarised): 32 min on 16 vCPUs (AMD EPYC).", "Together these used 24 vCPU-hours."]}}